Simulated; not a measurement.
{"formula": "RbBiP4O12", "space_group": "C2/c", "property": "relaxed structure and formation energy", "method": {"name": "r²SCAN", "program": "dft", "known_error": "On oxides and halides in our tests, it missed measured formation enthalpies by 0.07 eV per atom and volumes by 1% on average. Its competing phases and elements may have used any of our builds. Put on one zero, their energies agreed within 0.13 meV per atom in nine of ten, but about one magnetic run in fifty ended in another state."}, "notes": ["The values with spin–orbit coupling rest on a further run, with no atom moved. All the others leave it out. In our tests on four compounds of Pb, formation energies lay 0.12 eV per atom below measured enthalpies on average without the coupling, and 0.03 below with it.", "The hull is built from a list of measured and predicted phases of these elements, in the same method. Most of those were relaxed by a learned potential and then loosely by DFT, which in a few left the potential's cell as it was.", "Without spin–orbit coupling, which lowers free atoms of Tl, Pb, Bi and Po, the cohesive energy is too high.", "A label such as P1 counts that element's sites, in the structure's order.", "The formation energy is relative to bcc Rb, rhombohedral Bi, black P (measured enthalpies usually start from red P or else from white P, which lies higher) and O₂ molecules.", "Our list of phases has no other structure of this formula, so none was compared.", "With spin–orbit coupling a gap in r²SCAN is usually too narrow, so it needn't be nearer the real one than the gap without."], "values": {"formation_energy_eV_per_atom": -2.254, "energy_above_hull_meV_per_atom": 0, "cohesive_energy_eV_per_atom": 5.07, "band_gap_eV": 5.7, "gap_is_direct": false, "least_direct_gap_eV": 5.74, "density_g_per_cm3": 4.11, "volume_Å3_per_atom": 13.71, "magnetic_order": "none", "formation_energy_with_spin_orbit_eV_per_atom": -2.219, "band_gap_with_spin_orbit_eV": 4.47, "least_direct_gap_with_spin_orbit_eV": 4.52, "dimensions_of_bonding": 3, "is_polar": false, "nearest_neighbours_Å": {"P–O": 1.48, "Bi–O": 2.43, "Rb–O": 2.83}, "neighbours": {"Rb": "10 O at 2.83 to 3.43 Å [4 more O at 3.68 to 3.79 Å]", "Bi": "8 O at 2.43 to 2.47 Å [BiO₈ triangular dodecahedron]", "P1 and P2": "4 O at 1.48 to 1.61 Å", "O1 and O5": "1 P at 1.49 to 1.50 Å, 1 Bi at 2.43 to 2.47 Å (P–O–Bi 135 to 138°) and 1 Rb at 2.98 to 3.30 Å", "O2": "2 P at 1.59 and 1.61 Å (135° apart)", "O3": "2 P at 1.60 and 1.61 Å (139° apart) and 1 Rb at 3.06 Å", "O4": "1 P at 1.49 Å, 1 Bi at 2.45 Å (P–O–Bi 142°) and 1 Rb at 2.83 Å", "O6": "1 P at 1.48 Å, 1 Bi at 2.46 Å (P–O–Bi 138°) and 1 Rb at 3.43 Å"}, "shortest_distances_of_other_pairs_Å": {"Rb–P": 3.4, "Rb–Bi": 3.88}, "lowest_mixture_of_other_formulas": [{"formula": "BiP3O9", "space_group": "P2_1/c", "share_of_atoms": 0.722, "formation_energy_eV_per_atom": -2.166, "structure_is_from": "the Materials Project"}, {"formula": "RbPO3", "space_group": "P2_1/c", "share_of_atoms": 0.278, "formation_energy_eV_per_atom": -2.446, "structure_is_from": "the Materials Project"}], "energy_above_that_mixture_meV_per_atom": -10}, "structure": {"cell": {"a": 7.856, "b": 12.697, "c": 10.586, "beta": 110.85}, "sites": [["Rb", "4e", 0, 0.1828, 0.25], ["Bi", "4e", 0, 0.8773, 0.25], ["P", "8f", 0.0386, 0.3318, 0.9947], ["P", "8f", 0.2164, 0.4787, 0.4376], ["O", "8f", 0.0681, 0.25, 0.6031], ["O", "8f", 0.0686, 0.4282, 0.9094], ["O", "8f", 0.0947, 0.3767, 0.4328], ["O", "8f", 0.1463, 0.0094, 0.4233], ["O", "8f", 0.2073, 0.2993, 0.1072], ["O", "8f", 0.227, 0.0279, 0.6816]], "relaxed_in": "r²SCAN", "before_relaxation": {"source": "a guess, made by putting other elements into another crystal's structure, and relaxing or resizing it with learned potentials", "space_group": "C2/c", "cell": {"a": 7.949, "b": 12.912, "c": 10.622, "beta": 111.55}, "sites": [["Rb", "4e", 0, 0.19, 0.25], ["Bi", "4e", 0, 0.8766, 0.25], ["P", "8f", 0.041, 0.3353, 0.9897], ["P", "8f", 0.2188, 0.4748, 0.4452], ["O", "8f", 0.0639, 0.2562, 0.6118], ["O", "8f", 0.0728, 0.4326, 0.9092], ["O", "8f", 0.0935, 0.3763, 0.4391], ["O", "8f", 0.1496, 0.0124, 0.4132], ["O", "8f", 0.2083, 0.3029, 0.1039], ["O", "8f", 0.219, 0.0364, 0.6694]]}}, "notes_on_the_results": {"notes": ["DFT reaches this structure both by itself and after a learned potential has taken the relaxation's first steps. No distortion of lower symmetry was looked for, except any that an order of spins or orbitals brings, so the crystal may be unstable against one.", "Through its 8 O, Bi shares corners with 8 P. Through its 4 O, each P shares corners with 2 Bi and 2 P (P–O–P 135 to 139°). That count leaves out Rb.", "The relaxed crystal is itself among the listed phases, one built by analogy with a form of RbSmP₄O₁₂.", "No moments survive from a start with parallel spins.", "The band gap is indirect, from the zone-boundary point k = (0, 1, 0) to a point near k = (0.65, 0, −0.3). The least direct gap lies at a point near k = (0.62, 0, −0.24). Here k is in the reciprocal axes of the conventional cell.", "Without spin–orbit coupling, a wide gap in r²SCAN of an oxide of Bi is typically within about 10% of the measured edge of absorption."]}, "run_times": {"relaxation_and_ground_state": ["The learned potential PET-MAD, first guess at the structure, which DFT may not use (36 atoms): 18 s on 4 vCPUs (AMD EPYC).", "r²SCAN single point, 3 runs (36 atoms): from 16 s (3×3×3 k-mesh, spin-polarised) to 20 s (100 k-points) on 16 vCPUs (Intel Xeon), summing to 53 s.", "r²SCAN single point (36 atoms, 12 k-points): 25 s on 4 vCPUs (Intel Xeon).", "r²SCAN relaxation, 2 runs (36 atoms, 6 steps): 12 s (3×3×3 k-mesh) and 12 s (12 k-points) on 16 vCPUs (Intel Xeon).", "r²SCAN single point with band energies, 3 runs (36 atoms, 3×3×3 k-mesh): from 15 s (bands at 30 k-points) to 21 s (bands at 77 k-points) on 16 vCPUs (Intel Xeon), summing to 56 s.", "r²SCAN+SOC single point with band energies, 2 runs (36 atoms, 12 k-points): 30 s (bands at 13 k-points) and 63 s (with a search for the band edges over many further k-points) on 16 vCPUs (Intel Xeon).", "Together these used 63 vCPU-minutes."]}}